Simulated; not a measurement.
{"formula": "KErO2", "space_group": "R-3m", "property": "point defect", "of": {"defect": "K on Er's site"}, "method": {"name": "DD-RSH-CAM supercell at one k-point, with the atoms held where r²SCAN left them after a search in PBEsol, and corrected for its size", "program": "VASP 6.6.1, with our DFT code for the band gap and the permittivities, and pydefect 0.10.1 for the correction"}, "notes": ["Charges from 0 to −2 were calculated, in a supercell of 64 atoms whose images lie 10.0 Å apart. There, at one mean-value k-point, away from Γ, VASP relaxed eight defect structures with PBEsol, and then, with r²SCAN, the best at each charge that the defect held. A relaxation stops, often at its first step in the second functional, once it is predicted to gain under 4 meV more in the first or 8 meV in the second, and that gain is counted. One that runs out of steps may have up to 50 meV left. The size correction (after Kumagai and Oba) uses a static permittivity of 8.4 to 15.4 by axis.", "Only the nearest neighbours are listed, so longer bonds may be left out.", "In our tests on nine oxides of Zn, Cd or main-group metals, DD-RSH-CAM's gap was always wider than the measured one, by 0.7 eV on average. So this gap may be too wide, and levels may lie nearer one edge or both than is given.", "The remaining notes are on the crystal's structure and ground state.", "Er is calculated as trivalent, with its 4f electrons held in the core, so their moment and levels are left out. Its PAW file is pslibrary's, regenerated with an added f projector that was set by agreement with VASP.", "The gap in r²SCAN is usually too narrow, but the 4f levels that are left out, above all Pr's and Tb's, can really lie inside a wide gap, and make the real one narrower still."], "caution": "The crystal's structure or ground state is in some doubt; see the notes after the results.", "values": {"host_band_gap_eV": 7.34, "stable_charges": [0, -1, -2], "further_charges_may_be_stable": true, "transition_levels": [{"charges": "0/-1", "above_valence_band_eV": null, "below_conduction_band_eV": null}, {"charges": "-1/-2", "above_valence_band_eV": 2.75, "below_conduction_band_eV": 4.59}]}, "structure": {"cell": {"a": 3.409, "c": 18.545}, "sites": [["K", "3a", 0, 0, 0], ["Er", "3b", 0, 0, 0.5], ["O", "6c", 0, 0, 0.2282]], "relaxed_in": "r²SCAN", "starting_structure": "a calculated one from the Materials Project"}, "ground_state": {"method": "r²SCAN", "program": "our DFT code", "energy_above_hull_meV_per_atom": 0, "magnetic_order_without_4f_moments": "none"}, "notes_on_the_results": {"notes": ["VASP then ran DD-RSH-CAM on three of the defect's structures and on the perfect cell, with the atoms held. Those are the states that were stable in r²SCAN or might become so, and the hybrid hasn't tested any other charge. The valence-band top is the perfect cell's highest level, moved by r²SCAN's step from its k-point to the true top, and the gap of 7.3 eV is DD-RSH-CAM's by our DFT code. The 4f electrons of Er are held in the core, so any band edge, level or trapping that they would bring is left out. DD-RSH-CAM's share of exact exchange falls from 100% at short range to 30% at long range, which is the inverse of the crystal's electronic permittivity, and is half way between at 0.3 Å.", "As the Fermi level rises through the gap, the defect's charge goes from 0 to −1, then −2. (0/−1) isn't settled: at a charge of 0, a further hole may well be held like the one before it, but this method can't show by how much. (−1/−2) lies 2.75 eV above the valence-band top and 4.59 eV below the conduction-band bottom. It isn't known whether the defect can turn positive.", "Counting from the valence-band top, the study from r²SCAN's energies, in HSE06's gap of 5.6 eV, has (0/−1) not settled; (−1/−2) at 1.78 eV. That puts (−1/−2) 3.86 eV below HSE06's conduction-band bottom. That study's energy at a charge of −1 isn't plain r²SCAN's, whose self-interaction tends to spread a carrier. The trapped hole's energy is taken from its orbital, as calculated in the same structure without that carrier.", "At a charge of −2, it has 6 O at 2.56 Å, where Er had 6 O at 2.27 Å. At a charge of −1, with one unpaired electron and 82% of the atoms' spin on one O, it has 6 O at 2.53 to 2.56 Å, where Er had 6 O at 2.27 Å.", "With self-interaction taken out, the study in r²SCAN traps a hole 1.78 eV from the valence-band top, at a charge of −1. Methods can differ by half an eV or more on such a carrier, even on one structure.", "The remaining notes are on the crystal's structure and ground state.", "Learned potentials relaxed some other structures of this formula and put them higher, and DFT didn't calculate them, so one may still be lower."], "on_the_method": {"known_error": "This sort of defect wasn't checked systematically, but donors' levels deeper than 0.1 eV were 0.4 eV from measured ones on average, and anion vacancies' 0.2 eV."}}, "run_times": {"this_property": ["Our DFT code, r²SCAN DFPT permittivity and Born charges with their ground state (4 atoms, 196 k-points, 256-point k-mesh for the field's response in a reduced basis, 480-point k-mesh for the sum of the electric susceptibility): 1.8 min on 4 vCPUs (AMD EPYC).", "Our DFT code, RPA@r²SCAN dielectric matrix at one q-point with its ground state (4 atoms, 16 k-points, 559 empty bands, 150 eV screening cutoff): 8 s on 4 vCPUs (Intel Xeon).", "Our DFT code, DD-RSH-CAM single point (4 atoms, 100 k-points): 8 s on 16 vCPUs (AMD EPYC).", "Our DFT code, DD-RSH-CAM's screened stand-in single point with band energies (4 atoms, 100 k-points, bands at 1 k-point): 15 s on 16 vCPUs (Intel Xeon).", "Our DFT code, r²SCAN single point (4 atoms, 196 k-points): 5 s on 4 vCPUs (AMD EPYC).", "Our DFT code, HSE06 single point with band energies (4 atoms, 100 k-points, bands at 1 k-point): 14 s on 16 vCPUs (AMD EPYC).", "Our DFT code, r²SCAN single point with band energies (4 atoms, 432 k-points, bands at 4 k-points): 6 s on 4 vCPUs (AMD EPYC).", "Our DFT code, r²SCAN DFPT Γ-point phonons, permittivity and Born charges with their ground state (4 atoms, 196 k-points, 256-point k-mesh for the field's response in a reduced basis, 480-point k-mesh for the sum of the electric susceptibility): 1.8 min on 4 vCPUs (AMD EPYC).", "pydefect, finite-size charge corrections, 14 runs: 2 to 3 s each on 4 vCPUs (AMD EPYC), summing to 31 s.", "Its runs, timed or not, include those on the perfect crystal, and the semilocal search for the defect's structures."]}}